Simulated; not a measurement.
{"material": "amorphous Ca₀.₆Hf₀.₄O₁.₄ on InAs", "family": "amorphous insulators on silicon, germanium and other cubic channels", "design": {"channel": "InAs", "host": "Ca", "guest": "Hf", "share": 0.4, "nitrogen": 0}, "what": "one periodic stack of amorphous Ca₀.₆Hf₀.₄O₁.₄ and InAs(001), with two interfaces", "formula": "Ca39Hf26In48As40O103", "method": "A stack is periodic, with two abrupt interfaces on InAs(001), and has no native oxide, interlayer, hydrogen or fixed charge. Both of the channel's faces end in In. The insulator has just enough extra anions to take the electrons of the faces' cut bonds. The insulator was melted and quenched between the faces by the learned potential PET-MAD, with every mass set to 25 u, under restraints that keep the channel whole, its back bonds free of anions, the anions apart and the film unpolarised. Then r²SCAN relaxed it for up to about eight steps at one k-point, with the channel's inner planes held, and lined up the two sides by the potentials at their atoms. The insulator's edges are medians over 6 cells of the glass alone, which PET-MAD quenched and r²SCAN relaxed. They are from PBE0 with 1/ε∞ of exact exchange, in one snapshot of PET-MAD's zero-point and 300 K vibrations. The channel's edges are HSE06's at r²SCAN's lattice, with the valence edge raised as spin–orbit coupling raises r²SCAN's. The code is our DFT code, but for the channel's lattice and spin–orbit shift and the glass's ε∞, which are VASP's.", "check_against_measurements": {"summary": "This method failed its check, against internal photoemission from one group on 12 channels and photoemission from seven groups on silicon. Between channels, a change in the insulator's conduction edge over the channel's valence edge was 0.68 eV off (root mean square), where 0.5 was allowed and predicting no change gives 0.70. A change of insulator was 0.69 eV off for electrons, against 0.64, and 0.87 for holes, against 0.92. Without silica, both were about twice as far off as predicting no change. Against internal photoemission, the conduction edges of insulators other than silica lay 0.5 eV too low on silicon, on average, and 0.5 eV too high on germanium. Barriers for holes were 0.7 eV too high on average, and Al₂O₃'s and HfO₂'s on silicon 0.9 to 2.3 eV too high. Nine of the alloy channels weren't compared, SiGe among them. The channel's gap, which the barrier for electrons subtracts, is unchecked, as are the density, the permittivity and the bonds.", "properties": {}}, "caveats": ["The potential feels no long-range field, and it sets where the ions near the interface end up, and so the interface's dipole. Melting eight pairs again in r²SCAN moved their mean barriers by up to 0.7 eV, and the standard errors leave that out.", "A stack has a gap if r²SCAN gives it over 0.3 eV at its one k-point. The others are averaged in, and the mean is unsound if they are the majority.", "By our own rule, a cell is partly crystallised if its cations' strongest Bragg peak is over half a perfect crystal's. Glassy ones have 0.15 to 0.4 of it, and some lie between.", "The hybrid's gaps of these glasses can miss those of real films by about 2 eV either way. Silica's is 9.9 eV against a measured 8.9 (Afanas'ev and Stesmans, 2000)."], "this_stack": {"electron_barrier_ev": 3.518, "hole_barrier_ev": 2.203, "r2scan_gap_at_one_k_point_ev": 1.307}, "mean_of_all_stacks": {"electron_barrier_ev": 3.398, "hole_barrier_ev": 2.322, "percent_with_a_gap": 100.0}, "partly_crystallised": false, "strongest_bragg_peak_of_the_cations": 0.198, "mean_atom_of_the_channel_faces": {"bonds_to_insulator_anions": 2.25, "bonds_to_insulator_cations": 0.125, "bonds_along_the_face": 0.0, "share_with_under_four_bonds": 0.062}, "largest_force_left_ev_angstrom": 0.08, "quench_ps": 14.1, "structure_from_learned_potential": {"lattice_angstrom": [[12.219, 0.0, 0.0], [0.0, 12.219, 0.0], [0.0, 0.0, 34.052]], "sites_fractional": [["In", 0.9718, 0.9942, 0.4508], ["In", 0.2731, 0.2728, 0.4499], ["In", 0.9729, 0.4786, 0.4504], ["In", 0.2565, 0.7673, 0.4475], ["In", 0.4819, 0.9852, 0.4398], ["In", 0.766, 0.2577, 0.4502], ["In", 0.5164, 0.49, 0.4525], ["In", 0.7194, 0.7512, 0.4612], ["As", 0.1254, 0.378, 0.4076], ["As", 0.367, 0.1298, 0.4011], ["As", 0.1148, 0.8808, 0.4063], ["As", 0.3782, 0.624, 0.4082], ["As", 0.6306, 0.3693, 0.4043], ["As", 0.8722, 0.1252, 0.4021], ["As", 0.6233, 0.8638, 0.4017], ["As", 0.865, 0.6324, 0.4107], ["In", 0.0033, 0.2513, 0.3597], ["In", 0.2436, 0.9986, 0.3582], ["In", 0.9946, 0.7459, 0.3606], ["In", 0.2519, 0.5035, 0.361], ["In", 0.5007, 0.2494, 0.3579], ["In", 0.7467, 0.996, 0.3586], ["In", 0.4947, 0.7439, 0.3585], ["In", 0.7533, 0.5045, 0.3601], ["As", 0.125, 0.125, 0.314], ["As", 0.375, 0.375, 0.314], ["As", 0.125, 0.625, 0.314], ["As", 0.375, 0.875, 0.314], ["As", 0.625, 0.125, 0.314], ["As", 0.875, 0.375, 0.314], ["As", 0.625, 0.625, 0.314], ["As", 0.875, 0.875, 0.314], ["In", 0.0, 0.0, 0.2691], ["In", 0.25, 0.25, 0.2691], ["In", 0.0, 0.5, 0.2691], ["In", 0.25, 0.75, 0.2691], ["In", 0.5, 0.0, 0.2691], ["In", 0.75, 0.25, 0.2691], ["In", 0.5, 0.5, 0.2691], ["In", 0.75, 0.75, 0.2691], ["As", 0.125, 0.375, 0.2243], ["As", 0.375, 0.125, 0.2243], ["As", 0.125, 0.875, 0.2243], ["As", 0.375, 0.625, 0.2243], ["As", 0.625, 0.375, 0.2243], ["As", 0.875, 0.125, 0.2243], ["As", 0.625, 0.875, 0.2243], ["As", 0.875, 0.625, 0.2243], ["In", 0.0, 0.25, 0.1794], ["In", 0.25, 0.0, 0.1794], ["In", 0.0, 0.75, 0.1794], ["In", 0.25, 0.5, 0.1794], ["In", 0.5, 0.25, 0.1794], ["In", 0.75, 0.0, 0.1794], ["In", 0.5, 0.75, 0.1794], ["In", 0.75, 0.5, 0.1794], ["As", 0.125, 0.125, 0.1346], ["As", 0.375, 0.375, 0.1346], ["As", 0.125, 0.625, 0.1346], ["As", 0.375, 0.875, 0.1346], ["As", 0.625, 0.125, 0.1346], ["As", 0.875, 0.375, 0.1346], ["As", 0.625, 0.625, 0.1346], ["As", 0.875, 0.875, 0.1346], ["In", 0.0059, 0.9898, 0.09], ["In", 0.2626, 0.2384, 0.0918], ["In", 0.9994, 0.504, 0.0901], ["In", 0.2625, 0.739, 0.0902], ["In", 0.5146, 0.9909, 0.0883], ["In", 0.7465, 0.2515, 0.0904], ["In", 0.5047, 0.4964, 0.0885], ["In", 0.7567, 0.747, 0.0859], ["As", 0.1445, 0.3789, 0.0532], ["As", 0.3919, 0.1245, 0.045], ["As", 0.1406, 0.8699, 0.0441], ["As", 0.3818, 0.6165, 0.0418], ["As", 0.6335, 0.3749, 0.0407], ["As", 0.8782, 0.1226, 0.0479], ["As", 0.6518, 0.8873, 0.0375], ["As", 0.8957, 0.631, 0.0387], ["In", 0.0127, 0.2594, 0.0148], ["In", 0.2932, 0.9709, 0.0037], ["In", 0.0785, 0.716, 0.9954], ["In", 0.2497, 0.4767, 0.9956], ["In", 0.5131, 0.2413, 0.9948], ["In", 0.7568, 0.0701, 0.9876], ["In", 0.5144, 0.7544, 0.0033], ["In", 0.7974, 0.4724, 0.0002], ["O", 0.7766, 0.7634, 0.6251], ["O", 0.8056, 0.6831, 0.8036], ["O", 0.1755, 0.1003, 0.5727], ["Ca", 0.2493, 0.9376, 0.6146], ["O", 0.7346, 0.2969, 0.6903], ["O", 0.6077, 0.9335, 0.7632], ["O", 0.1463, 0.0593, 0.8899], ["O", 0.8072, 0.83, 0.7317], ["Hf", 0.7641, 0.2971, 0.82], ["Ca", 0.4836, 0.2465, 0.5013], ["O", 0.9, 0.3398, 0.471], ["Hf", 0.021, 0.0356, 0.6761], ["Hf", 0.0864, 0.1477, 0.8436], ["O", 0.4513, 0.4655, 0.8784], ["O", 0.0669, 0.9402, 0.6244], ["Ca", 0.6193, 0.5687, 0.8162], ["O", 0.3622, 0.362, 0.8025], ["O", 0.9638, 0.3235, 0.6591], ["Hf", 0.1942, 0.1745, 0.9318], ["Hf", 0.3538, 0.4334, 0.6939], ["O", 0.1487, 0.7606, 0.9411], ["Ca", 0.9587, 0.2259, 0.52], ["O", 0.7186, 0.1523, 0.8458], ["O", 0.4151, 0.1532, 0.7896], ["Hf", 0.8595, 0.2972, 0.7255], ["O", 0.3602, 0.9597, 0.7229], ["Ca", 0.2339, 0.0139, 0.5047], ["Hf", 0.0298, 0.5097, 0.5609], ["Hf", 0.9168, 0.789, 0.8319], ["Hf", 0.3957, 0.7867, 0.831], ["O", 0.6055, 0.1154, 0.9667], ["Ca", 0.8044, 0.3525, 0.6302], ["O", 0.9563, 0.1507, 0.7153], ["Ca", 0.6121, 0.1931, 0.6629], ["O", 0.4942, 0.3237, 0.9414], ["Hf", 0.9849, 0.4934, 0.6701], ["O", 0.1548, 0.4495, 0.6708], ["O", 0.6121, 0.6267, 0.5707], ["O", 0.0506, 0.35, 0.5561], ["O", 0.3964, 0.8576, 0.9761], ["O", 0.7376, 0.4996, 0.9453], ["O", 0.0326, 0.2573, 0.8857], ["O", 0.6124, 0.371, 0.6177], ["Hf", 0.4705, 0.0236, 0.7557], ["O", 0.6707, 0.8978, 0.8987], ["Ca", 0.2028, 0.9569, 0.7606], ["O", 0.4009, 0.5332, 0.6382], ["Ca", 0.7316, 0.8783, 0.6737], ["O", 0.3588, 0.6637, 0.5393], ["O", 0.8165, 0.5143, 0.6743], ["O", 0.867, 0.9954, 0.6549], ["O", 0.2903, 0.2389, 0.8888], ["O", 0.5523, 0.6986, 0.945], ["O", 0.5101, 0.8588, 0.5739], ["O", 0.2679, 0.3461, 0.7322], ["Ca", 0.9005, 0.5335, 0.7807], ["O", 0.2927, 0.065, 0.9536], ["O", 0.6362, 0.8617, 0.5], ["Ca", 0.3348, 0.1862, 0.574], ["O", 0.8916, 0.3387, 0.98], ["O", 0.381, 0.3939, 0.4717], ["O", 0.5131, 0.076, 0.8833], ["Hf", 0.262, 0.2295, 0.7805], ["Ca", 0.3395, 0.7199, 0.9328], ["Ca", 0.5554, 0.5132, 0.9342], ["Hf", 0.6833, 0.5467, 0.5277], ["O", 0.9482, 0.1264, 0.5821], ["O", 0.7473, 0.1933, 0.607], ["O", 0.9558, 0.0755, 0.8285], ["O", 0.8282, 0.1245, 0.9335], ["Ca", 0.1556, 0.5019, 0.7444], ["Ca", 0.0643, 0.417, 0.8507], ["O", 0.8965, 0.915, 0.5702], ["O", 0.2708, 0.7531, 0.6096], ["O", 0.0335, 0.6571, 0.6713], ["Ca", 0.4458, 0.693, 0.5978], ["O", 0.024, 0.6611, 0.8492], ["O", 0.3084, 0.1811, 0.5003], ["O", 0.3975, 0.0498, 0.6198], ["O", 0.2305, 0.4661, 0.8807], ["Ca", 0.8769, 0.0373, 0.7717], ["Ca", 0.1037, 0.5933, 0.9115], ["O", 0.186, 0.5482, 0.5696], ["O", 0.7933, 0.9012, 0.8148], ["O", 0.246, 0.3224, 0.9597], ["O", 0.4219, 0.9394, 0.8126], ["Ca", 0.9851, 0.7676, 0.7248], ["O", 0.2175, 0.1406, 0.7355], ["Hf", 0.3408, 0.491, 0.8343], ["Ca", 0.6729, 0.4927, 0.7148], ["Ca", 0.505, 0.9736, 0.9343], ["Hf", 0.3462, 0.3802, 0.9158], ["Hf", 0.7097, 0.0128, 0.5002], ["O", 0.047, 0.1895, 0.9603], ["O", 0.8662, 0.4303, 0.835], ["Hf", 0.4586, 0.4, 0.6127], ["O", 0.3029, 0.581, 0.7111], ["O", 0.5914, 0.628, 0.4792], ["O", 0.4957, 0.4333, 0.7197], ["Ca", 0.0737, 0.2437, 0.6093], ["O", 0.178, 0.8893, 0.5522], ["O", 0.043, 0.0449, 0.5042], ["O", 0.6874, 0.6048, 0.8781], ["Ca", 0.1099, 0.2725, 0.7023], ["O", 0.6452, 0.0099, 0.6349], ["Ca", 0.3345, 0.1223, 0.6834], ["Hf", 0.6086, 0.7546, 0.8905], ["O", 0.5827, 0.0861, 0.4739], ["O", 0.9368, 0.8615, 0.882], ["Ca", 0.4211, 0.6719, 0.747], ["Hf", 0.7017, 0.7953, 0.7748], ["O", 0.3652, 0.891, 0.4731], ["O", 0.7768, 0.4144, 0.7596], ["O", 0.7736, 0.172, 0.5055], ["O", 0.1992, 0.5414, 0.8077], ["Ca", 0.7654, 0.5852, 0.6161], ["O", 0.0506, 0.6408, 0.7636], ["Hf", 0.9157, 0.2635, 0.9277], ["Hf", 0.147, 0.6999, 0.8085], ["O", 0.5176, 0.1516, 0.5591], ["Ca", 0.117, 0.8749, 0.8917], ["O", 0.1224, 0.2838, 0.8081], ["Ca", 0.712, 0.8054, 0.5634], ["Hf", 0.2022, 0.7204, 0.5547], ["Ca", 0.4795, 0.7739, 0.5095], ["Hf", 0.5369, 0.012, 0.591], ["O", 0.0448, 0.8397, 0.8003], ["O", 0.3972, 0.3609, 0.5618], ["O", 0.8094, 0.2081, 0.7725], ["O", 0.1127, 0.5606, 0.9774], ["O", 0.211, 0.0868, 0.8116], ["Ca", 0.6749, 0.2844, 0.5567], ["O", 0.9618, 0.4733, 0.9081], ["O", 0.1435, 0.1348, 0.6585], ["O", 0.4281, 0.6212, 0.8127], ["Ca", 0.516, 0.3009, 0.7687], ["O", 0.602, 0.409, 0.5063], ["O", 0.5093, 0.1417, 0.7165], ["O", 0.2471, 0.7542, 0.8589], ["Ca", 0.2137, 0.6156, 0.6497], ["O", 0.0353, 0.6975, 0.5654], ["O", 0.0648, 0.929, 0.715], ["O", 0.4484, 0.8082, 0.8882], ["O", 0.1647, 0.7234, 0.4952], ["O", 0.998, 0.5467, 0.5048], ["Ca", 0.9695, 0.7282, 0.5058], ["O", 0.3863, 0.3024, 0.6509], ["O", 0.9472, 0.5165, 0.6116], ["O", 0.5834, 0.7726, 0.8298], ["Ca", 0.8329, 0.0128, 0.876], ["Ca", 0.6095, 0.9842, 0.8378], ["O", 0.6146, 0.665, 0.7521], ["O", 0.6951, 0.0004, 0.5589], ["Ca", 0.3586, 0.0872, 0.8531], ["Hf", 0.8095, 0.0463, 0.6024], ["O", 0.9868, 0.4176, 0.7295], ["O", 0.7869, 0.678, 0.5147], ["O", 0.6246, 0.3704, 0.8169], ["Ca", 0.6247, 0.2082, 0.9023], ["O", 0.2837, 0.7722, 0.7821], ["Hf", 0.8106, 0.4864, 0.8919], ["O", 0.8337, 0.9191, 0.4749], ["O", 0.7824, 0.3245, 0.8945], ["Ca", 0.3124, 0.487, 0.5263], ["Ca", 0.9626, 0.7804, 0.6193], ["O", 0.3562, 0.5258, 0.9496], ["Hf", 0.0454, 0.9938, 0.5661], ["O", 0.7733, 0.4529, 0.5623]]}, "structure_after_r2scan": {"lattice_angstrom": [[12.219, 0.0, 0.0], [0.0, 12.219, 0.0], [0.0, 0.0, 34.052]], "sites_fractional": [["In", 0.9639, 0.9951, 0.4505], ["In", 0.2647, 0.2719, 0.4492], ["In", 0.9638, 0.4813, 0.4502], ["In", 0.2495, 0.7677, 0.4468], ["In", 0.4747, 0.9818, 0.4383], ["In", 0.7588, 0.2589, 0.4495], ["In", 0.5077, 0.4885, 0.4535], ["In", 0.7091, 0.7513, 0.461], ["As", 0.1183, 0.3794, 0.4078], ["As", 0.3633, 0.1309, 0.4004], ["As", 0.1094, 0.8831, 0.4055], ["As", 0.3719, 0.6224, 0.4084], ["As", 0.6244, 0.3713, 0.4042], ["As", 0.8664, 0.1264, 0.4016], ["As", 0.6187, 0.8624, 0.4009], ["As", 0.8585, 0.634, 0.4099], ["In", 0.0013, 0.2499, 0.3598], ["In", 0.242, 0.9973, 0.3581], ["In", 0.9925, 0.7441, 0.3608], ["In", 0.2487, 0.5009, 0.361], ["In", 0.4997, 0.2483, 0.358], ["In", 0.7443, 0.9941, 0.3587], ["In", 0.4906, 0.7399, 0.3586], ["In", 0.751, 0.5028, 0.3602], ["As", 0.125, 0.125, 0.314], ["As", 0.375, 0.375, 0.314], ["As", 0.125, 0.625, 0.314], ["As", 0.375, 0.875, 0.314], ["As", 0.625, 0.125, 0.314], ["As", 0.875, 0.375, 0.314], ["As", 0.625, 0.625, 0.314], ["As", 0.875, 0.875, 0.314], ["In", 0.0, 0.0, 0.2691], ["In", 0.25, 0.25, 0.2691], ["In", 0.0, 0.5, 0.2691], ["In", 0.25, 0.75, 0.2691], ["In", 0.5, 0.0, 0.2691], ["In", 0.75, 0.25, 0.2691], ["In", 0.5, 0.5, 0.2691], ["In", 0.75, 0.75, 0.2691], ["As", 0.125, 0.375, 0.2243], ["As", 0.375, 0.125, 0.2243], ["As", 0.125, 0.875, 0.2243], ["As", 0.375, 0.625, 0.2243], ["As", 0.625, 0.375, 0.2243], ["As", 0.875, 0.125, 0.2243], ["As", 0.625, 0.875, 0.2243], ["As", 0.875, 0.625, 0.2243], ["In", 0.0, 0.25, 0.1794], ["In", 0.25, 0.0, 0.1794], ["In", 0.0, 0.75, 0.1794], ["In", 0.25, 0.5, 0.1794], ["In", 0.5, 0.25, 0.1794], ["In", 0.75, 0.0, 0.1794], ["In", 0.5, 0.75, 0.1794], ["In", 0.75, 0.5, 0.1794], ["As", 0.125, 0.125, 0.1346], ["As", 0.375, 0.375, 0.1346], ["As", 0.125, 0.625, 0.1346], ["As", 0.375, 0.875, 0.1346], ["As", 0.625, 0.125, 0.1346], ["As", 0.875, 0.375, 0.1346], ["As", 0.625, 0.625, 0.1346], ["As", 0.875, 0.875, 0.1346], ["In", 0.0036, 0.9921, 0.09], ["In", 0.2587, 0.2418, 0.0915], ["In", 0.9954, 0.5077, 0.0894], ["In", 0.2597, 0.7419, 0.0897], ["In", 0.5127, 0.9928, 0.0875], ["In", 0.7448, 0.2528, 0.0899], ["In", 0.5017, 0.4995, 0.0885], ["In", 0.7521, 0.7507, 0.0853], ["As", 0.1384, 0.3807, 0.0533], ["As", 0.3876, 0.1272, 0.0452], ["As", 0.1361, 0.8731, 0.0445], ["As", 0.3768, 0.6174, 0.0417], ["As", 0.6279, 0.3758, 0.0413], ["As", 0.8713, 0.1199, 0.0474], ["As", 0.648, 0.8908, 0.0366], ["As", 0.8887, 0.6344, 0.0383], ["In", 0.0039, 0.2611, 0.0157], ["In", 0.2859, 0.976, 0.0037], ["In", 0.0683, 0.7226, 0.9957], ["In", 0.2403, 0.4807, 0.9957], ["In", 0.5044, 0.2458, 0.9946], ["In", 0.7506, 0.0797, 0.9853], ["In", 0.5056, 0.759, 0.0028], ["In", 0.7873, 0.4758, 0.0001], ["O", 0.7627, 0.7692, 0.6251], ["O", 0.7928, 0.6893, 0.8048], ["O", 0.1628, 0.1048, 0.5722], ["Ca", 0.2382, 0.9438, 0.6134], ["O", 0.7206, 0.3008, 0.6909], ["O", 0.6, 0.9434, 0.7641], ["O", 0.1367, 0.0639, 0.8899], ["O", 0.7959, 0.8355, 0.7314], ["Hf", 0.7538, 0.2993, 0.8242], ["Ca", 0.4796, 0.2368, 0.4962], ["O", 0.8905, 0.3432, 0.4707], ["Hf", 0.0068, 0.0444, 0.6768], ["Hf", 0.0761, 0.1544, 0.8437], ["O", 0.4389, 0.4718, 0.8788], ["O", 0.0552, 0.9454, 0.6249], ["Ca", 0.6128, 0.5748, 0.8157], ["O", 0.3528, 0.3684, 0.8038], ["O", 0.9561, 0.3354, 0.6549], ["Hf", 0.1835, 0.1804, 0.9314], ["Hf", 0.3372, 0.4454, 0.6964], ["O", 0.1368, 0.7651, 0.9415], ["Ca", 0.9475, 0.2287, 0.5196], ["O", 0.7059, 0.1537, 0.847], ["O", 0.4047, 0.161, 0.7893], ["Hf", 0.842, 0.3081, 0.7274], ["O", 0.3516, 0.9671, 0.7225], ["Ca", 0.2208, 0.0109, 0.5028], ["Hf", 0.0172, 0.5164, 0.5599], ["Hf", 0.9061, 0.793, 0.8341], ["Hf", 0.3876, 0.7929, 0.831], ["O", 0.5967, 0.1218, 0.9662], ["Ca", 0.7894, 0.355, 0.6305], ["O", 0.9412, 0.1627, 0.7147], ["Ca", 0.6001, 0.1964, 0.6624], ["O", 0.4838, 0.3316, 0.9423], ["Hf", 0.9716, 0.5005, 0.6682], ["O", 0.1422, 0.4613, 0.6717], ["O", 0.5999, 0.6334, 0.5698], ["O", 0.0329, 0.3564, 0.5558], ["O", 0.3874, 0.8622, 0.9763], ["O", 0.7261, 0.499, 0.9451], ["O", 0.0302, 0.2642, 0.8869], ["O", 0.5933, 0.369, 0.6188], ["Hf", 0.4615, 0.0315, 0.7555], ["O", 0.6611, 0.9039, 0.8997], ["Ca", 0.1948, 0.9658, 0.761], ["O", 0.3906, 0.5418, 0.6397], ["Ca", 0.7193, 0.8854, 0.6736], ["O", 0.3475, 0.6667, 0.5383], ["O", 0.8022, 0.5178, 0.6734], ["O", 0.8539, 0.0031, 0.6549], ["O", 0.2827, 0.2445, 0.8892], ["O", 0.5432, 0.7037, 0.9449], ["O", 0.4956, 0.864, 0.5731], ["O", 0.2489, 0.362, 0.7348], ["Ca", 0.8843, 0.5421, 0.7803], ["O", 0.2812, 0.0718, 0.9545], ["O", 0.6271, 0.8637, 0.4994], ["Ca", 0.3233, 0.1884, 0.569], ["O", 0.8824, 0.3424, 0.9821], ["O", 0.3727, 0.3905, 0.4718], ["O", 0.5014, 0.0813, 0.8835], ["Hf", 0.2506, 0.2396, 0.7807], ["Ca", 0.327, 0.7271, 0.9314], ["Ca", 0.5442, 0.5191, 0.9334], ["Hf", 0.6713, 0.55, 0.5278], ["O", 0.936, 0.1299, 0.5811], ["O", 0.7349, 0.1968, 0.6062], ["O", 0.942, 0.0872, 0.8298], ["O", 0.8213, 0.1366, 0.9328], ["Ca", 0.1362, 0.5182, 0.7436], ["Ca", 0.055, 0.4249, 0.8496], ["O", 0.8849, 0.918, 0.5703], ["O", 0.2583, 0.7583, 0.6085], ["O", 0.0213, 0.6654, 0.6726], ["Ca", 0.4327, 0.6964, 0.5971], ["O", 0.0133, 0.6632, 0.8523], ["O", 0.3008, 0.1771, 0.4987], ["O", 0.387, 0.059, 0.6182], ["O", 0.218, 0.4728, 0.8814], ["Ca", 0.8664, 0.0463, 0.7725], ["Ca", 0.0911, 0.5939, 0.9135], ["O", 0.1737, 0.5523, 0.5672], ["O", 0.7865, 0.9071, 0.8152], ["O", 0.2356, 0.3282, 0.96], ["O", 0.4121, 0.9462, 0.8124], ["Ca", 0.973, 0.776, 0.7239], ["O", 0.2098, 0.1519, 0.735], ["Hf", 0.3287, 0.498, 0.8346], ["Ca", 0.6568, 0.5038, 0.7139], ["Ca", 0.4952, 0.9781, 0.934], ["Hf", 0.3344, 0.3868, 0.9158], ["Hf", 0.703, 0.0129, 0.4993], ["O", 0.0375, 0.1973, 0.9606], ["O", 0.8569, 0.4388, 0.8353], ["Hf", 0.4401, 0.4037, 0.6155], ["O", 0.2858, 0.5952, 0.7114], ["O", 0.5812, 0.6297, 0.4787], ["O", 0.4764, 0.4549, 0.7248], ["Ca", 0.0627, 0.2472, 0.6079], ["O", 0.1666, 0.894, 0.5519], ["O", 0.0325, 0.0477, 0.5037], ["O", 0.6781, 0.6107, 0.8787], ["Ca", 0.0965, 0.2824, 0.7022], ["O", 0.6323, 0.0132, 0.6338], ["Ca", 0.3244, 0.1292, 0.6829], ["Hf", 0.5993, 0.7614, 0.8906], ["O", 0.5762, 0.0833, 0.4717], ["O", 0.9206, 0.8642, 0.8843], ["Ca", 0.4127, 0.6694, 0.7481], ["Hf", 0.6927, 0.8031, 0.7751], ["O", 0.3575, 0.8911, 0.4722], ["O", 0.7572, 0.4273, 0.7591], ["O", 0.7621, 0.1738, 0.5044], ["O", 0.1867, 0.5471, 0.8077], ["Ca", 0.7514, 0.5912, 0.616], ["O", 0.0341, 0.6558, 0.7666], ["Hf", 0.9109, 0.2776, 0.9278], ["Hf", 0.1376, 0.7071, 0.8111], ["O", 0.5072, 0.154, 0.5557], ["Ca", 0.103, 0.8791, 0.8909], ["O", 0.1106, 0.2907, 0.8087], ["Ca", 0.7015, 0.8095, 0.563], ["Hf", 0.191, 0.7241, 0.5537], ["Ca", 0.4701, 0.7764, 0.5096], ["Hf", 0.5251, 0.0165, 0.5894], ["O", 0.0417, 0.8501, 0.8084], ["O", 0.3735, 0.3658, 0.5656], ["O", 0.8, 0.219, 0.7748], ["O", 0.1018, 0.5656, 0.9797], ["O", 0.2001, 0.0951, 0.8113], ["Ca", 0.6579, 0.2889, 0.5571], ["O", 0.9482, 0.4665, 0.911], ["O", 0.1288, 0.142, 0.659], ["O", 0.4199, 0.6258, 0.8138], ["Ca", 0.5076, 0.31, 0.7701], ["O", 0.5902, 0.4114, 0.5062], ["O", 0.4999, 0.1494, 0.7165], ["O", 0.2406, 0.7565, 0.8609], ["Ca", 0.201, 0.6282, 0.6515], ["O", 0.0247, 0.7044, 0.5639], ["O", 0.0484, 0.9421, 0.7177], ["O", 0.4399, 0.8164, 0.8885], ["O", 0.1528, 0.7328, 0.494], ["O", 0.9873, 0.5528, 0.5037], ["Ca", 0.9574, 0.7352, 0.5047], ["O", 0.3718, 0.3126, 0.6562], ["O", 0.9348, 0.536, 0.6106], ["O", 0.5737, 0.78, 0.8301], ["Ca", 0.8221, 0.0192, 0.8771], ["Ca", 0.5982, 0.9896, 0.8378], ["O", 0.605, 0.6734, 0.7522], ["O", 0.6841, 0.0039, 0.5577], ["Ca", 0.3487, 0.0946, 0.8525], ["Hf", 0.7974, 0.0499, 0.6016], ["O", 0.9706, 0.4263, 0.7287], ["O", 0.7763, 0.6793, 0.5145], ["O", 0.6155, 0.3726, 0.8202], ["Ca", 0.6098, 0.2155, 0.9019], ["O", 0.2734, 0.7767, 0.7837], ["Hf", 0.7999, 0.4911, 0.8915], ["O", 0.828, 0.9171, 0.4751], ["O", 0.7725, 0.3285, 0.8925], ["Ca", 0.3027, 0.4887, 0.5259], ["Ca", 0.9508, 0.7822, 0.6185], ["O", 0.3434, 0.5337, 0.9498], ["Hf", 0.0338, 0.997, 0.5662], ["O", 0.7567, 0.4567, 0.5637]]}, "definitions": "The barrier for holes is the channel's valence edge less the insulator's, and that for electrons is the insulator's conduction edge less the channel's. By our own rule, the glass's valence edge passes over one filled level for every 20 anions, which in oxides usually puts it 0.2 to 0.7 eV under the highest, and with nitrogen can put it further. Its conduction edge passes over up to as many empty levels that are spread over fewer than ten atoms.", "run_times": ["r²SCAN and HSE06 on the channel's crystal in our DFT code (8 atoms): 52 s on 16 vCPUs (AMD EPYC).", "melt, quench and vibrations of the glass with PET-MAD, 6 runs (108 atoms): 1,564 to 2,542 s each on 4 vCPUs (AMD EPYC).", "r²SCAN relaxation of the glass in our DFT code, 6 runs (108 atoms): 190 to 633 s each on 16 vCPUs (AMD EPYC, Intel Xeon).", "levels of the glass in our DFT code, once with HSE06 and twice with dielectric-dependent PBE0, 6 runs (108 atoms): 453 to 905 s each on 16 vCPUs (AMD EPYC, Intel Xeon).", "melt and quench of the insulator on the channel with PET-MAD, 10 runs (256 atoms): 740 to 1,369 s each on 16 vCPUs (AMD EPYC, Intel Xeon).", "r²SCAN relaxation of the stack in our DFT code, 10 runs (256 atoms): 409 to 1,221 s each on 16 vCPUs (AMD EPYC, Intel Xeon)."]}